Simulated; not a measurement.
{"material": "amorphous Hf₅₇Ti₄₃ oxide", "family": "amorphous high-κ oxides", "design": {"base": "Hf", "second": "Ti", "second_percent": 43, "third": null, "third_percent": 0, "fourth": null, "fourth_percent": 0, "nitrogen": 0}, "nominal_atomic_percent": {"Hf": 19.0, "O": 66.67, "Ti": 14.33}, "method": "The learned potential PET-MAD-S 1.6 cooled 6 melts of about 100 atoms (starting temperature 3800 to 4300 K) at 84 to 94 K/ps, with its pressure corrected to DFT's, to 45% of their starting temperature, and then to 300 K in a few ps. r²SCAN+rVV10 then relaxed each glass's atoms and volume at 0 K. Springs kept the hot anions from pairing. So fast a quench leaves more disorder than a real glass has, and the composition may really crystallise or unmix. VASP then calculated the cells in r²SCAN+rVV10 at one k-point, without spin. A cell counts as relaxed if no force is over 0.15 eV/Å. A learned potential proposes how the ions follow a strain or a field, and directions in which it slides are pinned. That can leave one cell's modulus a fifth too high. The moduli are Voigt's averages, an upper bound. Neighbours are counted within 1.32 times the cation's usual distance to its three nearest anions, and their means are over the cations. The mean bond length averages each kind of bond's median. The formation energy is from the elements' crystals and molecules, whose runs had their own cutoff and k-meshes, with no correction. The electrons' responses are plain r²SCAN's. The spectrum is of independent electrons on a finer mesh, with the empty bands raised by HSE06's shift. Tauc's line is fitted where α is 30,000 to 200,000 per cm, and no gap is given where it ends well below the cells' lowest transitions. The index is at 633 nm, from ε∞ in a finite field, with that spectrum's dispersion.", "check_against_measurements": {"summary": "Against measurements on dense films and bulk glasses of oxides and oxynitrides, this method's mean error, and its root-mean-square error in a change, were: density 1% low and 5% (45 cases); Young's modulus 18% low and 21% (29 cases); index 1% high and 3% (34 cases); dielectric constant κ 3% low and 37% (76 cases); Tauc gap 13% low and 23% (31 cases, and 1 with no value). Over amorphous materials of all sorts, they were 1% high and 2% for 50 bond lengths, and 1% high and 13% for 53 coordination numbers. No formation energy or thermal conductivity was compared.", "properties": {"density": {"bar": "met", "least_change_taken_as_resolved": "12%"}, "Young's modulus": {"bar": "missed, with an error in a change of 21% (23% among films), against a bar of 11% and 64% for predicting no change", "least_change_taken_as_resolved": "26%"}, "refractive index": {"bar": "missed, with an error in a change of 4.1% among films, against a bar of 3.5% and 19% for predicting no change", "least_change_taken_as_resolved": "7%"}, "dielectric constant κ": {"bar": "missed, with an error in a change of 37% (45% among films), against a bar of 15% and 90% for predicting no change", "least_change_taken_as_resolved": "57%"}, "Tauc gap": {"bar": "missed, with an error in a change of 23%, against a bar of 9% and 39% for predicting no change", "least_change_taken_as_resolved": "26%"}, "mean bond length": {"bar": "missed, with an error in a change of 2.7% among films, against a bar of 2% and 22% for predicting no change", "least_change_taken_as_resolved": "4%"}, "mean coordination number": {"bar": "missed, with an error in a change of 13% (15% among films), against a bar of 10% and 69% for predicting no change", "least_change_taken_as_resolved": "17%"}}}, "density_g_per_cm3": {"mean": 7.205, "standard_error": 0.071, "cells": 6}, "youngs_modulus_gpa": {"mean": 129.932, "standard_error": 5.708, "cells": 6}, "refractive_index": {"mean": 2.223, "standard_error": 0.023, "cells": 4}, "static_dielectric_constant": {"mean": 24.422, "standard_error": 1.791, "cells": 4}, "tauc_gap_ev": {"mean": 4.126, "standard_error": 0.092, "cells": 4}, "mean_coordination": {"mean": 6.08, "standard_error": 0.059, "cells": 6}, "mean_bond_length_angstrom": {"mean": 2.042, "standard_error": 0.005, "cells": 6}, "formation_energy_ev_per_atom": {"mean": -3.538, "standard_error": 0.002, "cells": 6}, "reuss_lower_bound_on_youngs_modulus_gpa": 100.597, "neighbours": {"Hf": {"O": {"number": 6.544, "median_distance_angstrom": 2.11}}, "O": {"Hf": {"number": 1.865, "median_distance_angstrom": 2.11}, "Ti": {"number": 1.175, "median_distance_angstrom": 1.935}}, "Ti": {"O": {"number": 5.465, "median_distance_angstrom": 1.935}}}, "spectrum": {"note": "Near and below the gap it includes the defect states that so fast a quench leaves.", "photon_energy_ev": [3.1, 3.6, 4.1, 4.6, 5.1, 5.6, 6.1, 6.6, 7.1], "epsilon_2": [0.0, 0.0, 0.025, 0.514, 1.793, 3.305, 4.044, 4.012, 4.368]}, "notes_on_the_results": {"remarks": ["HSE06's highest filled and lowest empty levels at Γ, which may be a defect's, lie 4.10, 4.27, 4.05, 4.11 eV apart in the cells. It puts the six levels on each side of the gap 1.21 eV further apart, on average, than r²SCAN does.", "Tauc's line is fitted to the cells' mean r²SCAN spectrum of independent electrons, raised by that much, where α is 30,000 to 200,000 cm⁻¹. α first reaches 10,000 cm⁻¹ at 4.30 eV and 100,000 cm⁻¹ at 4.90 eV.", "The cells' own indices are 2.232, 2.155, 2.241, 2.261, and those cells' mean density is 7.219 g/cm³."]}, "run_times": ["melt and quench on the learned potential PET-MAD-S 1.6 (with VASP's single points, to correct its pressure), 4 runs (99 atoms): 7,879 to 8,243 s each on 4 vCPUs (AMD EPYC).", "r²SCAN+rVV10 relaxation in VASP, 6 runs (99 to 102 atoms): 317 to 4,921 s each on 16 vCPUs (AMD EPYC, Intel Xeon).", "r²SCAN response to a field in VASP, 4 runs (99 to 102 atoms): 1,523 to 2,436 s each on 16 vCPUs (AMD EPYC).", "r²SCAN+rVV10 force constants in VASP, 4 runs (99 to 102 atoms): 743 to 2,047 s each on 16 vCPUs (AMD EPYC).", "r²SCAN+rVV10 elastic constants in VASP, 6 runs (99 to 102 atoms): 1,845 to 4,396 s each on 16 vCPUs (AMD EPYC, Intel Xeon).", "HSE06 levels in VASP, 4 runs (99 to 102 atoms): 198 to 542 s each on 16 vCPUs (AMD EPYC, Intel Xeon).", "r²SCAN optical spectrum in VASP, 4 runs (99 to 102 atoms): 709 to 1,212 s each on 16 vCPUs (AMD EPYC).", "melt and quench on the learned potential PET-MAD-S 1.6, 2 runs (102 atoms): 4,275 to 4,494 s each on 4 vCPUs (Intel Xeon)."]}